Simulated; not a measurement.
{"formula": "BiSbO4", "space_group": "C2/c", "property": "relaxed structure and ground state", "method": {"name": "r²SCANh", "program": "dft", "in_general": "The crystal is relaxed with density functional theory in a plane-wave PAW code, using r²SCANh, a hybrid of r²SCAN with a tenth of exact exchange, with spin. DFT starts from a learned potential's guess (PET-MAD or PET-OMat) where that lies near the starting structure, and from the starting structure too where the guess goes far. A few collinear magnetic orders are tried wherever a moment survives, and the relaxation keeps the starting symmetry unless such an order lowers it. All this is at 0 K, for perfectly ordered crystals, without zero-point energy, spin–orbit coupling, a Hubbard U or long-range dispersion forces. Here r²SCAN relaxes each crystal first and searches its magnetic orders. r²SCANh then relaxes it again on a coarser k-mesh, and its energy is corrected to the usual mesh by the change that r²SCAN shows between the two. That leaves an error of about 2 meV per atom in an insulator, and up to 20 in a metal. Where both functionals give a crystal no moments and a gap of over 0.15 eV, and r²SCAN shows that the coarser mesh displaces its structure, that is corrected in the same way.", "caveats": ["Spin–orbit coupling, which is left out, may narrow this gap. In our tests on 266 insulators with bismuth, pooled over methods from PBE and r²SCAN to hybrids and G₀W₀, it took 0.45 eV off the gap in the median, and up to 1.7."]}, "values": {"volume_Å3_per_atom": 13.02, "density_g_per_cm3": 8.39, "formation_energy_eV_per_atom": -1.499, "band_gap_eV": 4.3, "least_direct_gap_eV": 4.36, "magnetic_order": "none"}, "structure": {"cell": {"a": 12.029, "b": 4.897, "c": 5.487, "beta": 104.84}, "sites": [["Bi", "4e", 0, 0.2366, 0.25], ["Sb", "4c", 0.25, 0.25, 0], ["O", "8f", 0.0965, 0.0916, 0.9612], ["O", "8f", 0.1888, 0.461, 0.6843]], "relaxed_in": "r²SCANh", "starting_structure": "a measured one from the Crystallography Open Database", "before_relaxation": {"space_group": "C2/c", "cell": {"a": 12.029, "b": 4.878, "c": 5.452, "beta": 105.29}, "sites": [["Bi", "4e", 0, 0.2375, 0.25], ["Sb", "4c", 0.25, 0.25, 0], ["O", "8f", 0.095, 0.091, 0.966], ["O", "8f", 0.188, 0.458, 0.678]]}}, "measured": ["Measured at 293 K: a = 12.029 Å, b = 4.878 Å, c = 5.452 Å and β = 105.29° (Acta Chemica Scandinavica, 1995; COD 1558107). The relaxed volume is 1.2% larger. In the measured cell, the relaxed fractional coordinates put every atom within 0.04 Å of its measured place."], "notes_on_the_results": {"notes": ["Relaxed BiSbO₄: space group C2/c, 12 atoms in the primitive cell, 13.02 Å³ per atom, 8.39 g/cm³", "Neighbours: Bi has 6 O (2 at 2.14, 2 at 2.30 and 2 at 2.81 Å) [2 more O at 3.04 Å]. Sb has 6 O (2 at 1.96 and 4 at 1.99 Å) [SbO₆ octahedron, angles 83 to 97°]. O1 has 1 Sb at 1.96 Å and 2 Bi at 2.14 and 2.30 Å. O2 has 2 Sb at 1.99 Å (135° apart) and 1 Bi at 2.81 Å. The shortest Bi–Bi distance is 3.59 Å, Bi–Sb 3.61 Å and Sb–Sb 3.68 Å.", "Formation energy: −1.499 eV per atom, from rhombohedral Bi (space group R-3m), rhombohedral Sb (space group R-3m) and O₂ molecules.", "Magnetism: no moments.", "r²SCAN had relaxed the crystal to 13.14 Å³ per atom.", "Band gap (r²SCANh): 4.30 eV, indirect, from Γ to the zone-boundary point k = (1, 0, 0). The least direct gap is 4.36 eV, at a point near k = (0.58, 0, 0.03). Spin–orbit coupling, which is left out, may narrow this gap. In our tests on 266 insulators with bismuth, pooled over methods from PBE and r²SCAN to hybrids and G₀W₀, it took 0.45 eV off the gap in the median, and up to 1.7. On this structure r²SCAN's gap is 3.46 eV, and its least direct gap is 3.50 eV. Here k is in the reciprocal axes of the conventional cell."]}, "run_times": {"this_calculation": ["r²SCAN single point, 4 runs (12 atoms): from 7 s (30 k-points) to 23 s (240 k-points) on 4 vCPUs (Intel Xeon), summing to 67 s.", "r²SCAN relaxation (12 atoms, 60 k-points, 6 steps): 23 s on 4 vCPUs (Intel Xeon).", "r²SCANh relaxation (12 atoms, 30 k-points, 6 steps): 25 s on 16 vCPUs (AMD EPYC).", "r²SCAN single point with band energies (12 atoms, 60 k-points, bands at 134 k-points): 7 s on 16 vCPUs (Intel Xeon).", "r²SCAN single point with band energies (12 atoms, 60 k-points, bands at 22 k-points): 9 s on 4 vCPUs (Intel Xeon).", "r²SCANh single point with band energies (12 atoms, 48 k-points, bands at 1 k-point): 11 s on 16 vCPUs (AMD EPYC).", "Together these used 18 vCPU-minutes."]}}